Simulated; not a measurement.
{"material": "amorphous Zn₇₈In₂₂ oxide", "family": "amorphous oxide semiconductors", "design": {"base": "Zn", "second": "In", "second_percent": 22, "third": null, "third_percent": 0, "fourth": null, "fourth_percent": 0}, "nominal_atomic_percent": {"In": 10.43, "O": 52.61, "Zn": 36.97}, "method": "One cell of this glass, which learned potentials quenched from the melt and DFT then relaxed. One cell's values scatter about the glass's. Springs kept the hot anions from pairing. So fast a quench leaves more disorder than a real glass has, and the composition may really crystallise or unmix. VASP then calculated the cells in r²SCAN+rVV10 at one k-point, without spin. A cell counts as relaxed if no force is over 0.15 eV/Å. A learned potential proposes how the ions follow a strain or a field, and directions in which it slides are pinned. That can leave one cell's modulus a fifth too high. The moduli are Voigt's averages, an upper bound. Neighbours are counted within 1.32 times the cation's usual distance to its three nearest anions, and their means are over the cations. The mean bond length averages each kind of bond's median. The formation energy is from the elements' crystals and molecules, whose runs had their own cutoff and k-meshes, with no correction. The electrons' responses are plain r²SCAN's. The spectrum is of independent electrons on a finer mesh, with the empty bands raised by HSE06's shift. Tauc's line is fitted where α is 30,000 to 200,000 per cm, and no gap is given where it ends well below the cells' lowest transitions. The index is at 633 nm, from ε∞ in a finite field, with that spectrum's dispersion.", "check_against_measurements": {"summary": "Against measurements on dense films and bulk glasses of oxides and oxynitrides, this method's mean error, and its root-mean-square error in a change, were: density 1% low and 5% (45 cases); Young's modulus 18% low and 21% (29 cases); index 1% high and 3% (34 cases); dielectric constant κ 3% low and 37% (76 cases); Tauc gap 13% low and 23% (31 cases, and 1 with no value). Over amorphous materials of all sorts, they were 1% high and 2% for 50 bond lengths, and 1% high and 13% for 53 coordination numbers. No formation energy or thermal conductivity was compared.", "properties": {"density": {"bar": "met", "least_change_taken_as_resolved": "12%"}, "Young's modulus": {"bar": "missed, with an error in a change of 21% (23% among films), against a bar of 11% and 64% for predicting no change", "least_change_taken_as_resolved": "26%"}, "refractive index": {"bar": "missed, with an error in a change of 4.1% among films, against a bar of 3.5% and 19% for predicting no change", "least_change_taken_as_resolved": "7%"}, "dielectric constant κ": {"bar": "missed, with an error in a change of 37% (45% among films), against a bar of 15% and 90% for predicting no change", "least_change_taken_as_resolved": "57%"}, "mean bond length": {"bar": "missed, with an error in a change of 2.7% among films, against a bar of 2% and 22% for predicting no change", "least_change_taken_as_resolved": "4%"}, "mean coordination number": {"bar": "missed, with an error in a change of 13% (15% among films), against a bar of 10% and 69% for predicting no change", "least_change_taken_as_resolved": "17%"}}}, "atoms_in_the_cell": {"In": 10, "O": 50, "Zn": 35}, "density_g_per_cm3": 5.804, "youngs_modulus_gpa": 81.749, "mean_coordination": 4.4, "mean_bond_length_angstrom": 2.031, "formation_energy_ev_per_atom": -1.548, "bulk_modulus_gpa": 90.654, "shear_modulus_gpa": 30.284, "failures": [], "structure_from_the_learned_potential": {"cubic_cell_side_angstrom": 10.695, "positions_angstrom": {"In": [[0.846, 2.459, 9.772], [9.794, 7.719, 7.88], [8.654, 0.582, 10.34], [5.638, 2.871, 2.319], [7.544, 7.261, 4.824], [1.442, 8.135, 2.503], [5.084, 8.993, 6.967], [8.346, 4.185, 5.157], [6.442, 5.974, 8.984], [7.478, 6.328, 1.743]], "O": [[9.799, 0.477, 6.486], [3.151, 4.84, 0.391], [7.902, 0.246, 4.356], [4.821, 4.936, 8.158], [4.273, 9.849, 0.357], [3.939, 10.265, 8.173], [6.457, 0.067, 6.902], [10.355, 9.106, 3.561], [5.862, 5.044, 2.539], [9.484, 9.631, 9.089], [5.318, 0.159, 2.722], [6.836, 5.547, 5.766], [10.604, 4.434, 9.457], [8.873, 8.289, 6.066], [3.647, 2.782, 2.699], [5.87, 2.876, 4.432], [5.806, 8.483, 5.074], [9.458, 2.051, 9.208], [9.349, 0.235, 1.56], [8.931, 5.006, 1.027], [3.097, 1.572, 5.832], [2.198, 3.187, 8.376], [7.042, 1.859, 1.212], [7.53, 2.81, 6.685], [8.848, 8.007, 0.609], [3.686, 4.815, 5.026], [3.013, 7.787, 9.562], [7.031, 4.068, 9.514], [1.043, 4.311, 3.394], [2.738, 9.519, 3.732], [1.526, 0.534, 9.012], [3.655, 7.469, 2.47], [1.271, 9.636, 0.945], [0.484, 7.272, 9.382], [9.024, 2.908, 3.691], [0.697, 6.536, 1.342], [3.651, 7.57, 6.445], [10.257, 3.614, 6.176], [6.855, 10.369, 10.01], [6.073, 8.052, 8.592], [1.031, 2.328, 1.069], [0.755, 8.728, 6.974], [8.436, 6.663, 8.967], [7.335, 8.145, 2.892], [8.798, 5.859, 3.766], [4.756, 2.207, 8.796], [1.674, 5.782, 6.853], [1.492, 7.15, 4.354], [5.899, 6.724, 0.293], [0.745, 1.087, 3.792]], "Zn": [[0.29, 10.443, 7.827], [3.484, 7.787, 4.518], [8.158, 10.089, 6.405], [7.687, 8.502, 9.762], [1.743, 5.343, 4.885], [9.942, 6.155, 10.467], [5.834, 0.263, 0.879], [0.181, 2.852, 4.35], [5.522, 4.939, 4.495], [3.694, 5.598, 6.815], [6.646, 1.481, 5.492], [0.675, 0.613, 1.848], [8.291, 1.496, 2.705], [3.776, 2.867, 4.651], [6.172, 3.263, 7.99], [2.191, 3.675, 1.853], [4.824, 8.196, 10.164], [0.161, 8.208, 5.202], [2.021, 6.416, 10.555], [3.989, 9.481, 2.243], [3.737, 3.867, 9.43], [10.253, 5.238, 2.524], [4.413, 5.972, 1.497], [8.953, 9.053, 2.243], [10.624, 8.787, 10.565], [2.145, 7.57, 7.782], [0.704, 4.394, 7.658], [9.302, 2.22, 7.225], [5.608, 0.49, 8.717], [2.698, 9.867, 9.854], [3.099, 1.425, 7.767], [6.407, 9.743, 3.746], [2.412, 0.413, 4.588], [8.795, 3.877, 10.013], [9.935, 0.119, 4.519]]}}, "structure_relaxed_by_dft": {"cubic_cell_side_angstrom": 10.662, "positions_angstrom": {"In": [[0.85, 2.466, 9.758], [9.808, 7.653, 7.82], [8.638, 0.569, 10.296], [5.611, 2.836, 2.326], [7.514, 7.254, 4.798], [1.462, 8.091, 2.484], [5.067, 8.966, 6.922], [8.294, 4.185, 5.157], [6.433, 5.945, 8.906], [7.438, 6.297, 1.728]], "O": [[9.77, 0.493, 6.456], [3.131, 4.807, 0.397], [7.873, 0.243, 4.338], [4.803, 4.893, 8.125], [4.275, 9.834, 0.346], [3.909, 10.209, 8.135], [6.429, 0.059, 6.878], [10.341, 9.082, 3.525], [5.839, 5.022, 2.534], [9.451, 9.588, 9.038], [5.304, 0.225, 2.71], [6.795, 5.559, 5.774], [10.578, 4.425, 9.464], [8.857, 8.26, 6.041], [3.619, 2.759, 2.701], [5.846, 2.879, 4.429], [5.748, 8.456, 5.014], [9.436, 2.049, 9.185], [9.322, 0.226, 1.548], [8.885, 4.965, 1.038], [3.074, 1.564, 5.839], [2.19, 3.194, 8.349], [7.037, 1.88, 1.178], [7.497, 2.799, 6.663], [8.827, 7.955, 0.585], [3.65, 4.801, 5.025], [3.019, 7.755, 9.554], [6.998, 4.048, 9.473], [1.031, 4.295, 3.397], [2.748, 9.489, 3.72], [1.513, 0.544, 9.014], [3.658, 7.453, 2.44], [1.289, 9.593, 0.933], [0.499, 7.246, 9.348], [8.987, 2.898, 3.706], [0.691, 6.497, 1.342], [3.654, 7.53, 6.425], [10.212, 3.643, 6.168], [6.845, 10.318, 9.975], [6.069, 8.021, 8.531], [1.009, 2.318, 1.086], [0.779, 8.736, 6.947], [8.436, 6.607, 8.895], [7.302, 8.128, 2.859], [8.756, 5.842, 3.763], [4.733, 2.176, 8.814], [1.621, 5.813, 6.846], [1.508, 7.133, 4.332], [5.894, 6.687, 0.261], [0.747, 1.083, 3.798]], "Zn": [[0.292, 10.435, 7.8], [3.526, 7.751, 4.49], [8.147, 10.055, 6.429], [7.678, 8.459, 9.693], [1.711, 5.334, 4.886], [9.897, 6.135, 10.446], [5.827, 0.283, 0.86], [0.181, 2.841, 4.365], [5.483, 4.94, 4.49], [3.654, 5.574, 6.817], [6.633, 1.469, 5.459], [0.693, 0.597, 1.861], [8.28, 1.512, 2.674], [3.733, 2.863, 4.656], [6.134, 3.222, 7.96], [2.173, 3.673, 1.864], [4.831, 8.171, 10.128], [0.207, 8.222, 5.176], [2.001, 6.37, 10.505], [3.976, 9.487, 2.224], [3.737, 3.843, 9.425], [10.213, 5.21, 2.52], [4.402, 5.948, 1.473], [8.929, 9.012, 2.222], [10.596, 8.756, 10.523], [2.168, 7.586, 7.767], [0.684, 4.408, 7.659], [9.271, 2.23, 7.213], [5.579, 0.458, 8.706], [2.679, 9.832, 9.838], [3.078, 1.417, 7.767], [6.385, 9.731, 3.707], [2.4, 0.398, 4.595], [8.754, 3.847, 10.005], [9.882, 0.12, 4.486]]}}, "run_times": ["melt and quench on the learned potential PET-MAD-S 1.6, 6 runs (95 to 99 atoms): 1,746 to 4,964 s each on 16 vCPUs (AMD EPYC, Intel Xeon).", "r²SCAN+rVV10 relaxation in VASP, 6 runs (95 to 99 atoms): 885 to 3,298 s each on 16 vCPUs (AMD EPYC, Intel Xeon).", "r²SCAN response to a field in VASP, 4 runs (97 to 99 atoms): 1,708 to 4,577 s each on 16 vCPUs (AMD EPYC, Intel Xeon).", "r²SCAN+rVV10 force constants in VASP, 4 runs (97 to 99 atoms): 1,492 to 5,466 s each on 16 vCPUs (AMD EPYC, Intel Xeon).", "r²SCAN+rVV10 elastic constants in VASP, 6 runs (95 to 99 atoms): 2,217 to 9,108 s each on 16 vCPUs (AMD EPYC, Intel Xeon).", "HSE06 levels in VASP, 4 runs (97 to 99 atoms): 243 to 381 s each on 16 vCPUs (AMD EPYC, Intel Xeon).", "r²SCAN optical spectrum in VASP, 4 runs (97 to 99 atoms): 1,330 to 2,274 s each on 16 vCPUs (AMD EPYC, Intel Xeon).", "r²SCAN response to a field in VASP (again, by damped steps, as the Born charges had missed their sum rule) (97 atoms): 2,310 s on 16 vCPUs (Intel Xeon)."]}